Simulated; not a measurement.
{"material": "amorphous SiO₂/largely crystalline HfO₂ with an oxide layer of 75% Be and 25% Tb", "family": "dipole layers between amorphous silica and largely crystalline hafnia", "design": {"dopant": "Be", "codopant": "Tb", "share": 25}, "added_cations_1e14_per_cm2": {"Be": 5.44, "Tb": 1.81}, "method": "Learned potentials made this structure. NEP89 quenched the two films, and PET-MAD relaxed them, and then, with every mass set to 25 u, melted the middle of the stack at 5000 K, held it at 3200 K for 4.5 ps, cooled it to 1400 K in 9 ps and then to 100 K, and relaxed it. r²SCAN in our DFT code at 500 eV (PAW, Γ point, dipole correction) then relaxed it for up to 12 steps, towards 0.12 eV/Å. Atoms tagged 0 stayed where the potentials put them, and those tagged 2 moved as one body. The undoped stacks' and crystalline oxides' values were calculated beforehand in our DFT code, with the same PAW files. A threshold shift is the vacuum step of a blank, which is the same stack with a layer of HfO₂, less this stack's. The learned potential is poor for open 4f shells, so it melted Y in place of Tb, and only the DFT relaxation tells the two apart. There Tb is trivalent, with its 4f electrons held in the core, so their levels are left out of the gap.", "check_against_measurements": "This method missed its check: for six elements, differences between mean shifts were 0.32 V off, where 0.25 was allowed and predicting no change gives 0.44. That supports a large change's direction, and not its size. The other quantities are unchecked. No measured shift was compared for Be. No measured shift was compared for Tb.", "limits": "There is no silicon channel, gate metal or fixed charge, and the layer was put at the interface by hand. The potentials have no explicit long-range electrostatics. PET-MAD's energies favour large dipoles more than r²SCAN's do, so it probably exaggerates differences between layers. The slab's free faces can set its gap. The melt's height is fixed by an assumed volume for each oxide, which the added thickness mostly repeats.", "note": "This is one small glass. Its step scatters from glass to glass by 0.6 to 1.2 V, depending on the layer, so only the mean of many is a prediction. A state's shares are as our DFT code divides it among the atoms, and another division would give other shares.", "caution": "Some of these results are doubtful; see the notes after them.", "zero_of_the_shifts": "The blank only adds HfO₂ to HfO₂, which should shift nothing, yet its vacuum step lies 0.26 ± 0.05 V from that of the stack with no layer, for an unknown cause. So the zero of these shifts is unsure by about that much, and those from the blank were mostly more negative than the measured ones. This layer's mean shift is negative from the blank and positive from the stack with no layer, so the calculation doesn't show which way it moves a threshold.", "threshold_shift_of_all_cells_V": {"mean": -0.131, "standard_error": 0.073, "cells": 128, "mean_from_the_stack_with_no_layer": 0.133}, "r2SCAN": {"vacuum_step_hafnia_less_silica_eV": -2.031, "slab_gap_eV": 3.772, "highest_filled_state_shares": {"O": 0.95, "Si": 0.02, "Hf": 0.0, "Tb": 0.01, "Be": 0.01}, "lowest_empty_state_shares": {"O": 0.39, "Si": 0.0, "Hf": 0.61, "Tb": 0.0, "Be": 0.0}, "threshold_shift_V": 0.104, "largest_force_left_eV_per_angstrom": 0.177, "dopants": {"Be": {"effective_coordination_number": 3.26, "oxygen_bond_angstrom": 1.589, "share_of_its_oxygens_on_Si": 0.35, "share_of_its_oxygens_on_Hf": 0.82}, "Tb": {"effective_coordination_number": 5.19, "oxygen_bond_angstrom": 2.304, "share_of_its_oxygens_on_Si": 0.58, "share_of_its_oxygens_on_Hf": 0.58}}, "Si_O_Si_bridges": 41, "oxygens_on_one_Si": 14, "O_O_bonds": 0}, "structure_from_the_learned_potentials": {"cell_angstrom": [10.5, 10.5, 28.0], "elements": "O O O O Si O O Si Si Si O O Si O O O O Si Si O O O O O Si Si O Si O O O O O Si Si Si O Si Si Si Si O O O O O O Si O O O O O O O O O O Si Si Si O O Si O O Si O O O Si O O O O O Hf O O Hf O O O O Hf O O O O O O O Hf O Hf O Hf O O Hf O O Hf Hf Hf Hf O Hf Hf O O Hf O O Hf O O O O O O Hf Hf O Hf O O O O O Hf Hf Hf O O Hf O Hf O O Hf O O O O Tb Be Tb Be O O Be O O O O O Be Be Be O", "tags": "10110100000110001001000101100101011111111000110110010101111011101001000121111222212212211111221112221112111221121212212121112112121222221221122211111111111111111", "positions_angstrom": [[2.256, 5.906, 10.436], [8.428, 9.501, 7.434], [0.725, 2.05, 9.858], [8.454, 0.706, 10.902], [6.46, 1.243, 5.958], [8.77, 8.832, 12.278], [7.334, 5.438, 5.674], [0.918, 10.482, 6.472], [5.293, 10.36, 8.202], [8.407, 6.592, 6.133], [3.147, 2.494, 6.041], [8.828, 6.361, 12.635], [7.979, 9.593, 11.092], [2.041, 4.934, 6.011], [6.105, 4.55, 7.924], [6.341, 0.931, 7.55], [5.229, 0.079, 9.764], [0.314, 2.493, 8.284], [7.405, 8.448, 8.13], [2.191, 9.656, 10.114], [0.814, 1.424, 7.194], [8.409, 8.034, 5.302], [5.873, 8.886, 7.741], [4.784, 5.488, 9.898], [0.693, 5.272, 6.878], [5.39, 0.158, 11.363], [5.844, 1.556, 11.981], [3.574, 0.929, 6.086], [9.287, 2.164, 8.678], [5.035, 2.954, 10.027], [3.861, 0.274, 7.562], [3.964, 10.226, 11.982], [2.281, 0.068, 5.574], [0.869, 9.227, 9.283], [3.033, 9.065, 11.357], [9.936, 5.227, 12.22], [6.7, 7.429, 13.591], [0.844, 6.237, 9.741], [9.705, 1.197, 9.939], [8.348, 7.691, 13.376], [1.605, 9.397, 14.055], [7.872, 6.982, 7.625], [10.147, 10.115, 5.523], [5.003, 0.852, 5.288], [6.506, 9.61, 11.778], [0.427, 7.793, 9.864], [0.218, 3.897, 7.543], [5.073, 2.956, 11.689], [0.272, 10.141, 13.628], [9.927, 5.966, 6.108], [1.153, 6.205, 8.106], [3.95, 7.877, 10.745], [7.592, 0.254, 5.297], [2.206, 8.543, 12.679], [3.555, 4.084, 8.051], [5.494, 9.22, 15.487], [3.963, 5.97, 12.446], [5.98, 4.15, 12.302], [0.032, 2.682, 15.454], [6.264, 4.364, 6.292], [3.763, 6.265, 10.86], [10.174, 10.184, 9.694], [10.239, 5.346, 10.562], [4.898, 4.13, 8.965], [7.926, 0.282, 14.295], [6.743, 2.852, 5.843], [3.355, 4.049, 6.426], [9.19, 3.934, 12.847], [0.94, 9.397, 7.676], [4.732, 4.597, 5.737], [8.635, 9.6, 5.825], [7.723, 8.716, 9.719], [4.571, 9.566, 20.897], [8.964, 7.93, 14.872], [0.3, 9.366, 17.415], [8.368, 3.981, 18.854], [6.802, 0.394, 15.81], [7.34, 0.82, 22.657], [2.042, 9.565, 20.691], [0.8, 2.567, 22.279], [7.339, 7.823, 22.668], [0.281, 6.434, 17.47], [7.339, 4.316, 22.663], [4.896, 4.321, 22.705], [5.555, 5.405, 13.724], [4.896, 7.815, 22.708], [4.575, 2.569, 20.892], [8.653, 8.056, 18.88], [8.489, 0.775, 19.098], [5.337, 2.9, 17.924], [3.242, 4.387, 18.975], [10.012, 1.14, 15.436], [6.045, 2.567, 22.286], [9.818, 9.566, 20.9], [9.64, 4.642, 17.501], [0.683, 4.368, 18.867], [7.12, 2.353, 18.596], [4.898, 0.819, 22.708], [7.291, 6.076, 20.708], [6.043, 9.566, 22.289], [8.347, 6.086, 16.89], [2.81, 7.839, 18.981], [9.724, 0.66, 17.469], [0.794, 6.067, 22.282], [1.841, 2.66, 18.536], [2.094, 9.737, 18.472], [4.488, 7.107, 14.764], [3.456, 7.817, 21.177], [6.039, 6.068, 22.289], [5.656, 8.087, 18.284], [0.814, 0.886, 18.742], [8.704, 7.819, 21.19], [2.8, 2.907, 16.817], [7.289, 9.568, 20.704], [4.263, 4.326, 16.974], [4.574, 6.069, 20.889], [10.152, 4.321, 22.71], [5.683, 5.8, 16.796], [2.093, 7.82, 22.655], [6.018, 0.511, 18.19], [9.82, 6.071, 20.896], [1.92, 6.006, 18.618], [7.074, 9.299, 18.701], [3.358, 0.944, 18.819], [3.46, 4.318, 21.174], [3.056, 6.062, 16.919], [3.664, 2.857, 12.427], [2.046, 2.57, 20.691], [3.344, 9.39, 16.938], [2.093, 4.314, 22.648], [4.437, 7.626, 16.832], [3.461, 0.817, 21.174], [8.707, 4.319, 21.188], [10.153, 0.819, 22.708], [9.822, 2.571, 20.896], [0.798, 9.565, 22.281], [9.467, 3.936, 15.482], [8.71, 0.818, 21.186], [2.093, 0.815, 22.645], [0.141, 2.686, 17.153], [9.411, 7.862, 16.849], [2.043, 6.074, 20.695], [10.15, 7.815, 22.712], [7.295, 2.573, 20.702], [7.226, 4.923, 14.787], [3.232, 2.23, 14.407], [3.95, 10.198, 15.688], [2.334, 6.455, 13.992], [9.494, 0.218, 14.219], [8.14, 9.681, 16.906], [0.804, 5.56, 12.984], [8.551, 4.281, 14.197], [2.806, 10.429, 14.576], [7.901, 1.863, 16.818], [4.332, 4.256, 14.915], [1.474, 8.125, 15.042], [4.742, 1.09, 15.996], [4.683, 1.305, 17.73], [7.081, 5.619, 16.182], [5.604, 8.129, 14.396], [1.261, 2.949, 14.537]]}, "structure_after_r2SCAN": {"cell_angstrom": [10.5, 10.5, 28.0], "elements": "O O O O Si O O Si Si Si O O Si O O O O Si Si O O O O O Si Si O Si O O O O O Si Si Si O Si Si Si Si O O O O O O Si O O O O O O O O O O Si Si Si O O Si O O Si O O O Si O O O O O Hf O O Hf O O O O Hf O O O O O O O Hf O Hf O Hf O O Hf O O Hf Hf Hf Hf O Hf Hf O O Hf O O Hf O O O O O O Hf Hf O Hf O O O O O Hf Hf Hf O O Hf O Hf O O Hf O O O O Tb Be Tb Be O O Be O O O O O Be Be Be O", "tags": "10110100000110001001000101100101011111111000110110010101111011101001000121111222212212211111221112221112111221121212212121112112121222221221122211111111111111111", "positions_angstrom": [[2.337, 6.115, 10.404], [8.428, 9.501, 7.434], [0.736, 2.064, 9.86], [8.459, 0.767, 10.872], [6.46, 1.243, 5.958], [8.915, 8.847, 12.07], [7.334, 5.438, 5.674], [0.918, 10.482, 6.472], [5.293, 10.36, 8.202], [8.407, 6.592, 6.133], [3.147, 2.494, 6.041], [8.862, 6.282, 12.293], [8.007, 9.659, 11.03], [2.041, 4.934, 6.011], [6.105, 4.55, 7.924], [6.341, 0.931, 7.55], [5.304, 0.108, 9.764], [0.314, 2.493, 8.284], [7.405, 8.448, 8.13], [2.233, 9.514, 10.089], [0.814, 1.424, 7.194], [8.409, 8.034, 5.302], [5.873, 8.886, 7.741], [4.814, 5.468, 9.9], [0.693, 5.272, 6.878], [5.436, 0.209, 11.355], [5.838, 1.6, 12.043], [3.574, 0.929, 6.086], [9.287, 2.164, 8.678], [5.127, 2.917, 9.964], [3.861, 0.274, 7.562], [3.986, 10.286, 11.909], [2.281, 0.068, 5.574], [0.86, 9.201, 9.282], [3.151, 9.031, 11.32], [10.106, 5.238, 12.066], [6.89, 7.426, 13.327], [0.905, 6.277, 9.706], [9.73, 1.218, 9.929], [8.528, 7.64, 13.071], [1.825, 9.328, 13.966], [7.872, 6.982, 7.625], [10.147, 10.115, 5.523], [5.003, 0.852, 5.288], [6.574, 9.694, 11.821], [0.335, 7.781, 9.829], [0.218, 3.897, 7.543], [5.178, 3.028, 11.604], [0.52, 10.092, 13.481], [9.927, 5.966, 6.108], [1.153, 6.205, 8.106], [4.179, 7.913, 10.749], [7.592, 0.254, 5.297], [2.423, 8.451, 12.665], [3.555, 4.084, 8.051], [5.872, 9.325, 15.145], [4.061, 5.94, 12.414], [6.175, 4.194, 12.126], [0.49, 3.06, 15.185], [6.264, 4.364, 6.292], [3.855, 6.317, 10.852], [10.214, 10.2, 9.743], [10.411, 5.222, 10.438], [4.898, 4.13, 8.965], [8.373, 0.516, 14.028], [6.743, 2.852, 5.843], [3.355, 4.049, 6.426], [9.512, 3.905, 12.77], [0.94, 9.397, 7.676], [4.732, 4.597, 5.737], [8.635, 9.6, 5.825], [7.684, 8.756, 9.705], [5.105, 9.659, 20.554], [9.217, 7.865, 14.509], [0.802, 9.567, 17.044], [8.801, 4.093, 18.565], [7.212, 0.466, 15.505], [7.874, 0.913, 22.314], [2.576, 9.658, 20.348], [1.334, 2.66, 21.937], [7.874, 7.916, 22.326], [0.773, 6.554, 17.163], [7.874, 4.408, 22.32], [5.43, 4.414, 22.363], [5.831, 5.486, 13.531], [5.43, 7.908, 22.365], [5.109, 2.662, 20.549], [9.252, 8.163, 18.607], [9.028, 0.868, 18.733], [5.821, 2.944, 17.616], [3.726, 4.486, 18.66], [10.603, 1.507, 14.969], [6.579, 2.66, 21.943], [10.352, 9.659, 20.557], [10.051, 4.863, 17.281], [1.142, 4.502, 18.614], [7.617, 2.417, 18.256], [5.432, 0.912, 22.365], [7.825, 6.168, 20.365], [6.577, 9.659, 21.946], [8.8, 6.299, 16.617], [3.381, 7.911, 18.613], [10.221, 0.832, 17.061], [1.329, 6.16, 21.939], [2.269, 2.788, 18.249], [2.563, 9.864, 18.166], [4.731, 7.206, 14.578], [3.991, 7.91, 20.834], [6.573, 6.161, 21.946], [6.238, 8.214, 17.913], [1.286, 1.026, 18.391], [9.238, 7.912, 20.848], [3.268, 2.918, 16.565], [7.824, 9.661, 20.361], [4.722, 4.385, 16.727], [5.108, 6.162, 20.546], [10.686, 4.414, 22.368], [6.098, 5.886, 16.57], [2.627, 7.913, 22.312], [6.548, 0.576, 17.794], [10.354, 6.164, 20.553], [2.38, 6.106, 18.305], [7.714, 9.359, 18.336], [3.866, 1.006, 18.522], [3.994, 4.411, 20.831], [3.453, 6.087, 16.592], [3.744, 3.06, 12.297], [2.58, 2.662, 20.348], [3.804, 9.469, 16.668], [2.627, 4.407, 22.305], [4.859, 7.7, 16.637], [3.996, 0.91, 20.832], [9.242, 4.412, 20.846], [10.687, 0.912, 22.366], [10.356, 2.664, 20.554], [1.332, 9.658, 21.938], [9.828, 4.202, 15.297], [9.244, 0.911, 20.843], [2.627, 0.908, 22.302], [0.575, 2.893, 16.871], [10.071, 7.997, 16.287], [2.578, 6.166, 20.352], [10.685, 7.908, 22.37], [7.829, 2.666, 20.359], [7.528, 4.996, 14.602], [3.505, 2.264, 14.259], [4.362, 10.233, 15.397], [2.51, 6.151, 14.066], [9.909, 0.5, 13.912], [8.702, 9.776, 16.512], [0.871, 5.826, 12.846], [8.827, 4.351, 14.065], [3.019, 10.391, 14.466], [8.402, 1.963, 16.475], [4.669, 4.288, 14.703], [1.478, 8.065, 14.977], [5.13, 1.157, 15.683], [5.161, 1.356, 17.412], [7.514, 5.784, 15.957], [5.826, 8.197, 14.109], [1.775, 3.643, 14.484]]}, "notes_on_the_results": {"known_limit": "Where our DFT code holds a lanthanide's 4f shell in the core, it uses pslibrary's PAW files with an added f projector. That projector was set by agreement with VASP, so a repeat in VASP isn't wholly independent. "}, "run_times": ["melt and quench of 2 cells with the learned potential PET-MAD, 64 runs (161 atoms): 2,638 to 6,477 s each on 4 vCPUs (AMD EPYC, Intel Xeon).", "r²SCAN relaxation in our DFT code, 128 runs (161 atoms): 132 to 972 s each on 16 vCPUs (AMD EPYC, Intel Xeon).", "HSE06 single point in our DFT code, 4 runs (161 atoms): 801 to 875 s each on 16 vCPUs (AMD EPYC, Intel Xeon)."]}